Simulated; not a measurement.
{"formula": "PdAs2O6", "space_group": "Pmna", "property": "spin–orbit splittings at the band edges", "method": {"name": "r²SCAN with spin–orbit coupling", "program": "dft", "known_error": "In our tests on 11 semiconductors with no atom heavier than tellurium, r²SCAN's split-off energies were typically 5% under the measured ones (in Carrier and Wei, arXiv:cond-mat/0403409), while its gaps are usually too narrow, and its spin splittings have had only one test against measurement (Sakano et al., arXiv:1205.3005)."}, "notes": ["The bands, and so the gap, were made self-consistent with spin–orbit coupling, with no atom moved.", "The crystal has an inversion, which with time reversal keeps every level twofold, so no band's spins are split.", "Coordinates of k are in the reciprocal axes of the conventional cell.", "The remaining notes are on the crystal's structure and ground state.", "In our tests on compounds of Rh, Ir, Pd, Pt or Au with oxygen or a halogen, the gap in r²SCAN was typically 30 to 50% narrower than HSE06's, which may itself be too wide."], "values": {"r²SCAN_gap_without_the_coupling_eV": 2.1, "r²SCAN_gap_with_the_coupling_eV": 2.07, "valence_top_at": "zone-boundary point k = (0.5, 0.5, 0.5)", "conduction_bottom_at": "near k = (0, 0.42, 0)", "valence_spin_splitting_meV": 0, "valence_spin_splitting_coefficient_α_eV_Å": 0, "conduction_spin_splitting_meV": 0, "conduction_spin_splitting_coefficient_α_eV_Å": 0}, "structure": {"cell": {"a": 13.093, "b": 4.559, "c": 4.506}, "sites": [["Pd", "2a", 0, 0, 0], ["As", "4f", 0.1685, 0.5, 0], ["O", "4g", 0.25, 0.3227, 0.25], ["O", "8i", 0.108, 0.2452, 0.8042]], "relaxed_in": "r²SCAN", "starting_structure": "a guess, made by putting other elements into another crystal's structure, and relaxing or resizing it with learned potentials"}, "ground_state": {"method": "r²SCAN", "program": "dft", "energy_above_hull_meV_per_atom": 62, "magnetic_order": "none"}, "notes_on_the_results": {"notes": ["Without the coupling, neither edge is a threefold level that lies clear of the other bands, so no split-off energy is given.", "The remaining notes are on the crystal's structure and ground state.", "The crystal lies 62 meV per atom above another structure of this formula, one from the Materials Project in space group P-31m."]}, "run_times": {"this_property": ["r²SCAN+SOC single point with band energies (18 atoms, 32 k-points, with a search for the band edges over many further k-points): 14 s on 16 vCPUs (AMD EPYC)."]}}